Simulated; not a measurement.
{"formula": "ZrNi2Ga3", "space_group": "P6/mmm", "property": "orbital make-up of the electronic states", "method": {"name": "r²SCAN, with Löwdin's projections of the states", "program": "our DFT code", "known_error": "In our tests on 61 crystals, our DFT code and VASP agreed within 0.05 eV on a centre and 1 point on a share nine times in ten, but another choice of orbitals often changes a share by 10 to 60% of itself, and typically moves a centre by 0.1 eV, or by 0.3 for an early metal's d and 0.7 for a metal's p."}, "notes": ["Our DFT code projects the states on free atoms' orbitals, made orthogonal by Löwdin's method, and our own script averages over energy, so counts and shares are approximate.", "A shell's centre is the mean energy of the middle 80% of its filled states, over all its element's atoms, and its marks are the means around their 10% and 90% points. Its count includes its share of the bonds, so a formally empty shell has one too.", "Energies are from the Fermi level, and states are counted down to −12 eV, or −17 for Zr 4d, Ga 4s and Ga 4p. A shell may have gaps between its marks, so its centre is a mean and needn't be a level. Weight in a distant band can pull a mark far out, and the centre too.", "Densities of states are of both spins, and are converged to about 5%, except beside narrow peaks and in dips. Those at the Fermi level are averaged over about 0.1 eV, so beside a steep edge they take in its tail.", "The rest of the states lies in shells that aren't named, such as most elements' outer s, or in no orbital, as between the atoms. Most metals' empty p shells aren't projected on, so their neighbours' counts and shares take in part of that weight."], "values": {"filled_shells": {"Zr 4d": {"electrons_per_atom": 2.9, "centre_eV": -2.32, "lower_mark_eV": -5.9, "upper_mark_eV": -0.5}, "Ni 3d": {"electrons_per_atom": 8.9, "centre_eV": -2.25, "lower_mark_eV": -3.6, "upper_mark_eV": -1.0}, "Ga 4s": {"electrons_per_atom": 1.0, "centre_eV": -7.79, "lower_mark_eV": -11.0, "upper_mark_eV": -3.6}, "Ga 4p": {"electrons_per_atom": 2.5, "centre_eV": -4.25, "lower_mark_eV": -9.1, "upper_mark_eV": -1.0}}, "states_at_the_fermi_level_per_eV_per_atom": 0.36, "mean_states_per_eV_per_atom_in_ranges_from_the_fermi_level": {"−1.5 to 0 eV": 0.72, "−0.3 to 0 eV": 0.42, "0 to 0.3 eV": 0.31, "0 to 1.5 eV": 0.34}, "shares_at_the_fermi_level_percent": {"Ni 3d": 38, "Zr 4d": 30, "Ga 4p": 25, "Ga 4s": 2, "the rest": 4}, "states_at_the_fermi_level_per_eV_per_atom_of_its_element": {"Zr 4d": 0.67, "Ni 3d": 0.42, "Ga 4s": 0.014, "Ga 4p": 0.18}}, "structure": {"cell": {"a": 5.046, "c": 3.911}, "sites": [["Zr", "1a", 0, 0, 0], ["Ni", "2c", "1/3", "2/3", 0], ["Ga", "3g", 0.5, 0, 0.5]], "relaxed_in": "r²SCAN", "starting_structure": "a calculated one from the Alexandria database"}, "ground_state": {"method": "r²SCAN", "program": "our DFT code", "energy_above_hull_meV_per_atom": 54, "magnetic_order": "none"}, "notes_on_the_results": {"notes": ["Within 1.5 eV of the Fermi level the density of states, per eV and atom and averaged over about 0.1 eV, is highest (1.75) at −1.40 eV. Within 1.5 eV of the Fermi level it is lowest (0.23) at +0.80 eV."]}, "run_times": {"this_property": ["Our DFT code, r²SCAN single point with density of states (6 atoms, 576 k-points, 3,825-point k-mesh for the density of states): 25 s on 4 vCPUs (AMD EPYC)."]}}